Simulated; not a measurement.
{"fragment": "Ru(chd)(CO)3", "formula": "RuC9H8O3", "covered_by": "CH3CH(CH2)CH3*, 3 in the cell, or 1.9 a nm²", "abbreviations": {"CH3CH(CH2)CH3": "isobutyl, C4H9", "chd": "1,3-cyclohexadiene, C6H8"}, "face": "RuAl(100)", "about": "Part of a network of reactions for the thermal atomic layer deposition of RuAl on itself. The slab was cut from the crystal at rev-vdW-DF2's lattice (a = 2.993 Å), and is 8.8 Å thick, with its lowest 57% of atoms held and Al outermost. In rev-vdW-DF2 it had the lowest surface energy of 8 endings of 5 low-index faces that aren't polar, each in its smallest cell, at chemical potentials midway between those of the film's equilibria with its two neighbouring solids. In rev-vdW-DF2's tests of this slab with Cl, CO and an adatom, a finer k-mesh than the energies' moved an energy of adsorption by up to 0.02 eV (0.9%), a wider cell (where the site was the same) by 0.02 eV (0.9%), and more held layers by 0.02 eV (1.2%), where the percentages are of those energies' mean size.", "method": "Plane-wave PAW DFT in our DFT code. rev-vdW-DF2 made the structures and vibrations, from starts that learned potentials proposed, and r²SCAN+rVV10, optB88-vdW and RPBE are single points on those structures. optB88-vdW is close kin to rev-vdW-DF2, so their agreement shows little. RPBE has no dispersion, so it binds large fragments too weakly, to the slab and to each other. A star marks what is adsorbed. Energies are electronic, with no zero-point energy unless they say so. PET-MAD ran with D3 dispersion. The slab is Al72Ru54, with its lowest 72 atoms held, in a cell of 1.61 nm² by 30 Å, with a dipole correction. Its k-mesh is 2×2 shifted for structures and 3×3 for energies, which are extrapolated from a Gaussian smearing of 0.2 eV. Each energy had a search for lower electronic states. rev-vdW-DF2's also tested for a magnet, and the other methods have spin only where it found one. In a bond or a structure the slab's atoms are marked (s) and the layer's (l), and z is from the slab's highest atom under the layer alone. Atoms count as bonded within 1.22 times the sum of their covalent radii plus 0.1 Å, and hollows of different stacking aren't told apart. Wavenumbers are with the slab held still, so by the reduced mass the stretch of a bond to one of its atoms is too low, by up to about half where that atom is much the lighter. The layer is held still too, so the stretch of a heavy atom's bond to one of its light atoms can be several times too low. The layer's copies are spectators, and whatever the equation names is added to them. Every structure has that same count, which stay whole on the slab but are arranged anew, and its energy is taken against the layer alone, as its own search arranged it, which needn't be the lowest way. What is added can squeeze the spectators into the rest of a small cell, which can cost more than on a wide face at this coverage. Only a metal atom that is added, bare or in a complex, may bond to spectators, and not if one of its ligands is their like. Any other bond to one counts as another species, and so as another step. Whether such a layer would form, or last at a process's temperature, isn't tested here.", "the_layer_alone_in_rev-vdW-DF2": {"copies_by_their_bonds": {"C to 1 Al": 3}}, "known_errors": ["Against 9 binding energies of H, O and small molecules on Ru, Rh and Ir, derived from measurements, the mean absolute error was 0.33 eV (29% of the mean size) in rev-vdW-DF2, 0.49 (43%) in r²SCAN+rVV10, 0.33 (29%) in optB88-vdW and 0.29 (25%) in RPBE. In rev-vdW-DF2, all of them were too strong. RPBE's error is mostly that of NH₃ and two alkanes, which it binds too weakly or not at all. In rev-vdW-DF2, 7 differences between them of over 0.2 eV (0.61 on average) were 25% off, and 100% had the right sign. So rev-vdW-DF2 missed our pass mark (0.2 eV and 25%, with differences under 50% off and 85% right in sign). Trends between faces are barely tested. No measured case had a halogen, a precursor or a large ligand, or was on Mo or a compound.", "In all 26 whole reactions that were checked against tabulated enthalpies (of metal halides, carbonyls and RuO₄), all four methods put the way from the gaseous precursor to the film too far uphill, by a mean 1.6 to 1.9 eV a molecule (47% to 57% of the mean size). Their spread doesn't show this error, and how it's shared among the steps is unknown.", "That check is of clean faces. Among spectators only two values were checked, water's binding among O on Ru and CO's barrier to burning among O on Rh (with 0.44 of a layer, against the measured 0.5), and the mean absolute error was 0.18 eV (20% of the mean size) in rev-vdW-DF2, 0.33 (37%) in r²SCAN+rVV10, 0.18 (21%) in optB88-vdW and 0.27 (30%) in RPBE. These are too few for a pass.", "A lower arrangement may exist. A fragment that is no step's reactant has seldom had such a start.", "Of 161 random states and tops on covered faces, a search twice as long from another seed found one lower by over 0.1 eV for 29 (18%), by 1.12 eV at most, and only a higher one for 25. It found one for 1 of the 2 that had none.", "In 14 random cases with no spin in the narrower cells, VASP's r²SCAN+rVV10 gave the saddles' heights over their two ends within 0.008 eV of this program's on average (1.0% of their mean size), and 0.04 eV at worst."], "search": "The learned potential PET-MAD relaxed 56 starts, and then 32 changes to the lowest. The starts brought the free molecule down onto the layer or into a hole in it, or took its poses from the clean face, so a lower form may lie behind a barrier. One more had DFT's state on the clean face, held while the spectators settled. Another learned potential relaxed the lowest again. DFT relaxed 6 of the proposed structures.", "reaction": "Ru(chd)(CO)3(g) → Ru(chd)(CO)3*", "its_energy_eV": {"covered": {"rev-vdW-DF2": -1.76, "r²SCAN+rVV10": -1.76, "optB88-vdW": -2.03, "RPBE": 0.18, "range": "2.21 eV, 154% of their mean size (0.27 eV without RPBE)", "signs": "differ, but only by RPBE's"}, "clean": {"rev-vdW-DF2": -1.51, "r²SCAN+rVV10": -1.51, "optB88-vdW": -1.68, "RPBE": 0.05}}, "rise_from_the_clean_face_eV": {"rev-vdW-DF2": -0.25, "r²SCAN+rVV10": -0.25, "optB88-vdW": -0.35, "RPBE": 0.12, "range": "0.47 eV, 194% of their mean size (0.10 eV without RPBE)", "signs": "differ, but only by RPBE's"}, "in_rev-vdW-DF2": {"bonded": "Ru to 1 Al; C to 1 Al; O to 1 Al (×2)", "bonded_on_the_clean_face": "Ru to 1 Al; C to 1 Al; O to 1 Al (×2)", "bonds_to_the_slab_Å": {"Ru1–Al(s)": [2.93], "C6–Al(s)": [2.08], "O19–Al(s)": [2.02], "O21–Al(s)": [2.04]}, "own_bonds_Å": {"Ru1–C2": 2.21, "Ru1–C4": 2.35, "C2–C4": 1.43, "C4–C6": 1.48, "C6–C8": 1.53, "C8–C11": 1.54, "Ru1–C14": 2.4, "C2–C14": 1.4, "C11–C14": 1.51, "Ru1–C16": 1.91, "C16–O17": 1.16, "Ru1–C18": 1.87, "C18–O19": 1.21, "Ru1–C20": 1.86, "C20–O21": 1.2}, "bader_charge_e": -1.74, "bader_charges_e": {"Ru1": 0.55, "C2": -0.09, "C4": -0.11, "C6": -0.52, "C8": 0.03, "C11": 0.05, "C14": -0.09, "C16": 0.9, "O17": -1.13, "C18": 0.63, "O19": -1.31, "C20": 0.65, "O21": -1.31}, "work_function_eV": {"the_layer_alone": 3.75, "with_it": 3.72}, "to_the_nearest_spectators_Å": ["H7–H(l) 2.38", "O21–H(l) 2.66", "O17–H(l) 3.01"], "structure_Å": "Ru1 0.00 0.00 2.84; C2 -1.67 0.78 4.05; H3 -2.05 -0.05 4.65; C4 -2.12 1.00 2.71; H5 -2.91 0.32 2.37; C6 -2.07 2.31 2.02; H7 -3.08 2.78 2.15; C8 -0.99 3.25 2.56; H9 -1.32 4.30 2.45; H10 -0.08 3.16 1.92; C11 -0.54 3.03 4.02; H12 -1.19 3.61 4.70; H13 0.48 3.43 4.16; C14 -0.63 1.60 4.51; H15 -0.20 1.39 5.50; C16 1.35 -1.00 3.75; O17 2.16 -1.66 4.24; C18 1.22 1.24 2.15; O19 2.16 1.89 1.76; C20 -1.00 -1.46 2.25; O21 -1.73 -2.29 1.79; Al(s) 0.12 -0.10 -0.08; Al(s) -2.01 2.05 -0.04; Al(s) 2.26 2.04 -0.26; Al(s) -2.00 -2.23 -0.24; H(l) -5.32 2.04 2.45; H(l) -3.25 -4.37 2.46; H(l) 2.58 -4.63 4.15"}, "run_times": ["a search for a fragment's layers with the learned potential PET-MAD (269 atoms): 10,760 s on 16 vCPUs (AMD EPYC).", "anneals by molecular dynamics, and relaxations with a learned potential, and not DFT (165 atoms): 103 s on one shared H100.", "relaxations with a learned potential, and not DFT, 2 runs (165 to 186 atoms): 2 to 4 s each on one shared H100.", "rev-vdW-DF2 relaxation of a slab in our DFT code, 10 runs (165 to 186 atoms): 365 to 1,271 s each on 16 vCPUs (AMD EPYC, Intel Xeon, Intel Xeon 6975P-C).", "rev-vdW-DF2 single point on a slab in our DFT code, with a search for lower electronic states, 4 runs (165 to 186 atoms): 59 to 757 s each on 16 vCPUs (AMD EPYC, AMD EPYC 9755, Intel Xeon).", "a search for a fragment's poses with the learned potential PET-MAD (147 atoms): 1,534 s on 16 vCPUs (AMD EPYC).", "a search for a fragment's poses among spectators with the learned potential PET-MAD (186 atoms): 855 s on 16 vCPUs (AMD EPYC).", "a search for spectators' places around a held fragment with the learned potential PET-MAD (186 atoms): 153 s on 16 vCPUs (AMD EPYC).", "r²SCAN+rVV10 single point on a slab in our DFT code, with a search for lower electronic states, 2 runs (165 to 186 atoms): 308 to 646 s each on 16 vCPUs (AMD EPYC, AMD EPYC 9755).", "optB88-vdW single point on a slab in our DFT code, with a search for lower electronic states, 2 runs (165 to 186 atoms): 137 to 236 s each on 16 vCPUs (AMD EPYC, AMD EPYC 9755).", "RPBE single point on a slab in our DFT code, with a search for lower electronic states, 2 runs (165 to 186 atoms): 91 to 230 s each on 16 vCPUs (AMD EPYC, AMD EPYC 9755).", "rev-vdW-DF2 force constants of an adsorbate by finite differences in our DFT code, 4 runs (186 atoms): 2,112 to 2,337 s each on 16 vCPUs (AMD EPYC 9755)."]}